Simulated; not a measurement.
{"defect": "a vacancy of Si", "place": "3.7 Å into the 4H-SiC from interface 1, 4H-SiC(1-100) under SiO₂", "stack": "SiO₂ on 4H-SiC(1-100)", "series": ["the Si vacancy in a stack of SiO₂ on 4H-SiC(1-100), by its depth at interface 1, 4H-SiC(1-100) under SiO₂"], "model": "The clean cell has 265 atoms and is 12.3 × 10.1 Å in the plane. It repeats 13 Å of 4H-SiC and 12 Å of amorphous SiO₂, with no vacuum. In the plane the 4H-SiC has r²SCAN's lattice constant (a = 3.078 Å). The film is one small, fully bonded network of about 2.2 g/cm³, which stands in for the glass. Interface 1 has seven Si–O, four C–Si and three C–O bonds to the film. Interface 2 has seven Si–O, five C–Si and two C–O bonds to the film. The cell is one of 48 networks that were annealed by switching bonds under a model of springs, with four H atoms on chosen sorts of site. The learned potential PET-MAD relaxed the lowest, and r²SCAN chose among eight for a low energy, a clean gap, a small field in the channel and a usual density. The cell was aged until 47 anneals and pushes with PET-MAD proposed nothing that r²SCAN put 0.01 eV lower. r²SCAN then relaxed its atoms and its period. A real interface has many local structures, and this is only one.", "method": "Plane-wave PAW DFT in our DFT code, with waves that fade out about a cutoff of 510 eV and end at 561, the one k-point (¼, ¼, ¼) and 0.01 eV of Gaussian smearing. The meta-GGA r²SCAN and the screened hybrid HSE06 each relaxed all the atoms, at a fixed lattice. The learned potential PET-MAD, which knows no charge, relaxed 80 starts near this site and proposed 25 forms. Rough neutral single points, and then the relaxed states' orbitals, suggested which charges could be stable with the Fermi level between about -0.2 and 3.4 eV on HSE06's scale below. No charge past ±4 was tried, nor past ±2 in a cell that differs from the clean one only by an O atom or an added H. r²SCAN relaxed the likeliest forms, and some that were built by rule, with the charge +4, +2, +1, 0, −1, −2, −3 or −4. In each charge that it held, it also relaxed any new form among the lowest two that another learned potential found from those forms and 32 or more distortions. That search had two rounds, whose starts and forms are counted together, repeats included. The second had more and other distortions, and handed up to twice as many forms to r²SCAN. HSE06 relaxed the lowest of them and further starts, with the charge +2, +1, 0, −1, −2, −3 or −4. Each charge's lowest state was then solved again, in every functional, with a free spin and a search for lower electronic states. A charge counts only if it stays at the defect. Its periodic images are removed by this study's own solution of Komsa and Pasquarello's model, with a Gaussian charge and a fitted dipole between layers of calculated permittivity, lined up at the far atoms. As a check, HSE06 relaxed each state again in a cell of twice the area, without that search. A layer's band edges are calculated apart, in the same functional on a k-mesh, and lined up by the potential at its inner atoms. They are the bulk material's, and lack a thin layer's confinement, though a monolayer's are those of the lone sheet. A crystal's have r²SCAN's shift from spin–orbit coupling, which nothing else has, and a glass's lie in the tails of its bands. No energy has vibrations or temperature.", "known_errors": "Against 10 measured levels of dangling bonds at Si and SiC under SiO₂, HSE06 was 0.58 eV off on average (28% of the gap). That failed our check, as it did no better between like cases than predicting no change. On Si its +1/0 levels were on average 0.31 eV too low (28%), and its 0/−1 levels 0.13 eV too high (12%). On SiC those of a C adatom over a second-layer C, which may not be the measured centre, were 2.01 eV too high (62%). On the hollow site, which was tried afterwards, its +1/0 level was 0.43 eV too low (13%), and its 0/−1 level 0.92 eV too high (28%). Against 46 measured levels of main-group defects in bulk crystals, placed in the middle of such stacks' channels, HSE06 gave a value for 43, and was 0.13 eV off on average (7% of the gap). That missed our marks, but beat predicting no change between like cases. Against 24 measured levels of transition metals placed likewise, HSE06 was 0.18 eV off on average (13% of the gap). That passed our check. Against 9 measured levels in insulators, which are less surely assigned, HSE06 gave a value for 7, and was 0.54 eV off on average (8% of the insulator's calculated gap), mostly too low. That missed our marks, but beat predicting no change between like cases. Against 36 measured valence offsets at insulators, HSE06 was 0.73 eV off on average (36% of their size), mostly too low. That missed our marks, but beat predicting no change between like cases. HSE06's isotropic hyperfine couplings were a median of 22% from 9 measured ones. That missed our marks, but beat predicting no change between like cases. A 4×4 k-mesh moved r²SCAN's formation energies of seven defects by up to 0.03 eV (about 1%) in a stack on Si that is 12 Å wide, and a Si vacancy's by 0.18 eV (about 5%) in one of 11 Å. The search for forms had one round unless the method says two, and it can miss a lower one, above all in a glass. After one round, a harder search put some charge over 0.1 eV lower in r²SCAN in 18 of 70 random defects, by 0.55 eV on average (19% of those formation energies) and up to 1.3. After two, a third round did so in 8 of 50 others, by 0.47 eV on average (23% of those formation energies) and up to 1.0. A state with fewer than two unpaired electrons had our DFT code's light search for lower electronic states, and its standard one lowered none of 180 such states. In 139 defects, VASP's r²SCAN levels on the same structures differed by 0.02 eV on average (0.8% of the first layer's HSE06 gap).", "notes": ["In HSE06's charge +2, +1 and 0 a neighbouring C has moved into the vacant site and left its own, which makes another defect. So a level between such a charge and another joins two different defects.", "At a level outside the gap of 4H-SiC, one of the two charges would in time give its carrier to those bands. It stays at the defect here, since this thin cell's gap is wider or its own atoms hold it."], "conventions": "Edges, levels and orbitals count from each functional's own valence edge of 4H-SiC, where that layer comes nearest to the defect. A formation energy has the Fermi level there, and exchanges atoms with Si. A solid element has its r²SCAN structure, a dense k-mesh, and no spin unless it's Cr, Mn, Fe, Co or Ni. Atoms keep their numbers in the clean stack. The near atoms' places count from the defect's centre, with z across the layers. Each is at its periodic image nearest that, so a bond may cross the cell's edge. An IAO charge is an atom's charge in our DFT code's intrinsic atomic orbitals. A distortion includes any shift of whole layers against each other, which so small a cell can exaggerate.", "the_site_in_the_clean_stack_in_HSE06": {"atoms": [{"atom": "Si118", "bonds_angstrom": ["C 1.881", "C 1.890", "C 1.891", "C 1.903"], "bond_angles_degrees": [108.5, 108.6, 108.6, 110.0, 110.4, 110.7], "iao_charge": 1.06}], "distances_between_its_neighbours_angstrom": [3.06, 3.07, 3.08, 3.09, 3.11, 3.12]}, "band_edges_eV": {"HSE06": {"4H-SiC": {"valence": 0.0, "conduction": 3.13}, "amorphous SiO₂": {"valence": -2.15, "conduction": 5.32}}, "HISS": {"4H-SiC": {"valence": 0.0, "conduction": 3.67}, "amorphous SiO₂": {"valence": -2.49, "conduction": 6.05}}, "TASK": {"4H-SiC": {"valence": 0.0, "conduction": 2.96}, "amorphous SiO₂": {"valence": -1.96, "conduction": 6.53}}, "r²SCAN": {"4H-SiC": {"valence": 0.0, "conduction": 2.6}, "amorphous SiO₂": {"valence": -1.73, "conduction": 4.63}}, "G₀W₀ from HSE06, in the bulk crystal, on HSE06's scale, with no like correction to the defect's levels": {"known_error": "G₀W₀'s edges aren't shown to be better than the hybrids'. It has no vertex terms or vibrations, its gap of Si is 1.41 eV, or 26% over the 1.12 measured at room temperature, and a start from r²SCAN made seven crystals' gaps 6 to 15% narrower.", "4H-SiC": {"valence": -0.68, "conduction": 3.01}}}, "lowest held charges as the Fermi level rises through the gap of 4H-SiC": {"HSE06": ["+2", "+1", "0", "−1", "−2", "−3"], "HISS": ["+2", "+1", "−1", "−2", "−3"], "TASK": ["+2", "+1", "−1", "−2", "−3"], "r²SCAN": ["+2", "+1", "−1", "−2", "−3"]}, "charge_transition_levels": [{"charges": "+2/+1", "eV": {"HSE06": 1.19, "HISS": 1.37, "TASK": 0.95, "r²SCAN": 0.82}, "against 4H-SiC": {"in the gap": ["HSE06", "HISS", "TASK", "r²SCAN"]}, "in_HSE06": {"both_charges_can_be_the_lowest": true, "mass_weighted_distortion_angstrom_root_u": 0.9, "from the edges of 4H-SiC, eV": {"over_valence": 1.19, "under_conduction": 1.94}, "from the edges of amorphous SiO₂, eV": {"over_valence": 3.35, "under_conduction": 4.12}, "at the fixed atoms of charge +2": {"vertical_level_eV": 1.57, "relaxation_energy_eV": 0.37}, "at the fixed atoms of charge +1": {"vertical_level_eV": 0.81, "relaxation_energy_eV": 0.38}, "eV in a cell of twice the area": 1.19}}, {"charges": "+1/0", "eV": {"HSE06": 1.97, "HISS": 2.28, "TASK": 1.8, "r²SCAN": 1.59}, "against 4H-SiC": {"in the gap": ["HSE06", "HISS", "TASK", "r²SCAN"]}, "in_HSE06": {"both_charges_can_be_the_lowest": true, "mass_weighted_distortion_angstrom_root_u": 1.8, "from the edges of 4H-SiC, eV": {"over_valence": 1.97, "under_conduction": 1.16}, "from the edges of amorphous SiO₂, eV": {"over_valence": 4.13, "under_conduction": 3.34}, "at the fixed atoms of charge +1": {"vertical_level_eV": 2.47, "relaxation_energy_eV": 0.49}, "at the fixed atoms of charge 0": {"vertical_level_eV": 1.45, "relaxation_energy_eV": 0.53}, "eV in a cell of twice the area": 1.99}}, {"charges": "+1/−1", "eV": {"HSE06": 2.03, "HISS": 2.17, "TASK": 1.32, "r²SCAN": 1.37}, "against 4H-SiC": {"in the gap": ["HSE06", "HISS", "TASK", "r²SCAN"]}}, {"charges": "0/−1", "eV": {"HSE06": 2.08, "HISS": 2.05, "TASK": 0.84, "r²SCAN": 1.16}, "against 4H-SiC": {"in the gap": ["HSE06", "HISS", "TASK", "r²SCAN"]}, "in_HSE06": {"both_charges_can_be_the_lowest": true, "mass_weighted_distortion_angstrom_root_u": 10.0, "note": "The two charges differ in their bonds, so the distortion and any relaxation energy include that rebonding, which may have a barrier.", "from the edges of 4H-SiC, eV": {"over_valence": 2.08, "under_conduction": 1.06}, "from the edges of amorphous SiO₂, eV": {"over_valence": 4.23, "under_conduction": 3.24}, "at the fixed atoms of charge 0": {"vertical_level_eV": 3.01, "relaxation_energy_eV": 0.93}, "at the fixed atoms of charge −1": {"vertical_level_eV": 1.06, "relaxation_energy_eV": 1.02}, "eV in a cell of twice the area": 2.06}}, {"charges": "−1/−2", "eV": {"HSE06": 2.28, "HISS": 2.74, "TASK": 1.83, "r²SCAN": 1.88}, "against 4H-SiC": {"in the gap": ["HSE06", "HISS", "TASK", "r²SCAN"]}, "in_HSE06": {"both_charges_can_be_the_lowest": true, "mass_weighted_distortion_angstrom_root_u": 1.2, "from the edges of 4H-SiC, eV": {"over_valence": 2.28, "under_conduction": 0.85}, "from the edges of amorphous SiO₂, eV": {"over_valence": 4.43, "under_conduction": 3.04}, "at the fixed atoms of charge −1": {"vertical_level_eV": 2.73, "relaxation_energy_eV": 0.45}, "at the fixed atoms of charge −2": {"vertical_level_eV": 1.89, "relaxation_energy_eV": 0.39}, "eV in a cell of twice the area": 2.32}}, {"charges": "−2/−3", "eV": {"HSE06": 2.86, "HISS": 3.27, "TASK": 2.52, "r²SCAN": 2.5}, "against 4H-SiC": {"in the gap": ["HSE06", "HISS", "TASK", "r²SCAN"]}, "in_HSE06": {"both_charges_can_be_the_lowest": true, "mass_weighted_distortion_angstrom_root_u": 0.9, "from the edges of 4H-SiC, eV": {"over_valence": 2.86, "under_conduction": 0.28}, "from the edges of amorphous SiO₂, eV": {"over_valence": 5.01, "under_conduction": 2.46}, "at the fixed atoms of charge −2": {"vertical_level_eV": 3.22, "relaxation_energy_eV": 0.36}, "at the fixed atoms of charge −3": {"vertical_level_eV": 2.5, "relaxation_energy_eV": 0.35}, "eV in a cell of twice the area": 2.81}}, {"charges": "−3/−4", "eV": {"HSE06": 3.31, "HISS": 3.79, "TASK": 2.98, "r²SCAN": 2.94}, "against 4H-SiC": {"over the conduction edge": ["HSE06", "HISS", "TASK", "r²SCAN"]}, "in_HSE06": {"both_charges_can_be_the_lowest": true, "mass_weighted_distortion_angstrom_root_u": 0.8, "from the edges of 4H-SiC, eV": {"over_valence": 3.31, "under_conduction": -0.17}, "from the edges of amorphous SiO₂, eV": {"over_valence": 5.46, "under_conduction": 2.01}, "at the fixed atoms of charge −3": {"vertical_level_eV": 3.71, "relaxation_energy_eV": 0.4}, "at the fixed atoms of charge −4": {"vertical_level_eV": 2.95, "relaxation_energy_eV": 0.35}, "eV in a cell of twice the area": 3.28}}], "U = E(q+1) + E(q−1) − 2E(q), in eV, by q": {"+1": {"HSE06": 0.78, "HISS": 0.92, "TASK": 0.85, "r²SCAN": 0.77}, "0": {"HSE06": 0.1, "HISS": -0.23, "TASK": -0.96, "r²SCAN": -0.43}, "−1": {"HSE06": 0.2, "HISS": 0.69, "TASK": 0.99, "r²SCAN": 0.72}, "−2": {"HSE06": 0.58, "HISS": 0.53, "TASK": 0.69, "r²SCAN": 0.62}, "−3": {"HSE06": 0.45, "HISS": 0.52, "TASK": 0.46, "r²SCAN": 0.45}}, "charge_states": [{"charge": "+2", "formation_energy_eV": {"HSE06": 4.21, "HISS": 4.28, "r²SCAN": 4.95}, "in_HSE06": {"net_spin_moment_mu_B": 0, "atoms": [{"atom": "C104", "bonds_angstrom": {"C98": 1.51, "Si86": 1.96, "Si117": 1.973, "Si103": 1.979}, "bond_angles_degrees": [100.0, 101.8, 103.9, 104.1, 121.9, 122.3], "iao_charge": -0.72, "iao_charge_in_the_clean_stack": -1.07}, {"atom": "C120", "bonds_angstrom": {"C98": 1.526, "Si95": 1.96, "Si126": 1.967, "Si121": 1.972}, "bond_angles_degrees": [101.2, 102.9, 103.1, 103.7, 121.1, 121.9], "iao_charge": -0.71, "iao_charge_in_the_clean_stack": -1.05}, {"atom": "C98", "bonds_angstrom": {"C104": 1.51, "C136": 1.517, "C120": 1.526}, "bond_angles_degrees": [118.3, 119.8, 120.2], "iao_charge": 0.17, "iao_charge_in_the_clean_stack": -1.06}, {"atom": "C136", "bonds_angstrom": {"C98": 1.517, "Si139": 1.921, "Si135": 1.982, "Si151": 2.007}, "bond_angles_degrees": [101.4, 102.4, 104.5, 104.8, 119.8, 121.9], "iao_charge": -0.75, "iao_charge_in_the_clean_stack": -1.08}, {"atom": "Si77", "bonds_angstrom": {"C67": 1.846, "C72": 1.857, "C79": 1.867}, "bond_angles_degrees": [108.8, 113.0, 113.2], "iao_charge": 0.89, "iao_charge_in_the_clean_stack": 1.07}, {"atom": "Si97", "bonds_angstrom": {"C107": 1.842, "C75": 1.85, "C116": 1.881}, "bond_angles_degrees": [110.2, 111.7, 112.1], "iao_charge": 0.88, "iao_charge_in_the_clean_stack": 1.05}, {"atom": "Si109", "bonds_angstrom": {"C101": 1.86, "C130": 1.865, "C111": 1.876}, "bond_angles_degrees": [107.5, 111.8, 112.5], "iao_charge": 0.85, "iao_charge_in_the_clean_stack": 1.06}], "distances_across_the_defect_angstrom": {"C104–C98": 1.51, "C98–C136": 1.52, "C120–C98": 1.53, "C120–C136": 2.61, "C104–C136": 2.62, "C104–C120": 2.63}, "new_bonds_angstrom": {"C98–C104": 1.51, "C98–C120": 1.53, "C98–C136": 1.52}, "broken_bonds_angstrom": {"Si77–C98": 3.58, "Si97–C98": 3.59, "C98–Si109": 3.56}, "largest_move_of_a_host_atom_angstrom": {"within 5 Å": 2.39, "beyond": 0.14}, "localised_orbitals": [{"eV": 1.47, "spin": "both", "filling": 0.0, "share_on_the_near_atoms": 0.77, "largest_shares": {"C98": 0.32, "C104": 0.06, "C120": 0.06, "C136": 0.05}}, {"eV": 1.97, "spin": "both", "filling": 0.0, "share_on_the_near_atoms": 0.56, "largest_shares": {"Si97": 0.23, "Si109": 0.11, "Si77": 0.1, "C116": 0.04}}, {"eV": 2.52, "spin": "both", "filling": 0.0, "share_on_the_near_atoms": 0.52, "largest_shares": {"Si77": 0.22, "Si109": 0.2, "C72": 0.05, "C130": 0.05}}], "included_correction_for_periodic_images_eV": 0.34, "near_atoms_angstrom": {"C98": [-0.41, 0.17, 0.2], "C136": [-0.1, -0.48, 1.54], "C104": [-1.35, -0.51, -0.76], "C120": [-0.05, 1.64, 0.01], "Si139": [1.47, 0.04, 2.51], "Si135": [-0.05, -2.45, 1.76], "Si121": [1.51, 2.45, 0.9], "Si95": [0.0, 2.44, -1.78], "Si86": [-1.48, 0.02, -2.64], "Si103": [-1.49, -2.48, -0.89], "Si117": [-3.09, 0.03, 0.01], "Si126": [-1.57, 2.53, 0.88], "C116": [0.03, -3.12, -0.01], "Si109": [3.13, -0.04, -0.09], "Si151": [-1.64, 0.11, 2.68], "Si97": [1.58, -2.59, -0.94], "Si77": [1.63, -0.03, -2.74], "C130": [3.03, -0.63, 1.67], "C111": [3.04, 1.84, -0.06], "C72": [0.05, -0.65, -3.51], "C79": [1.56, 1.84, -2.65], "C107": [3.08, -3.17, -0.05], "C75": [1.56, -3.17, -2.7], "C101": [4.67, -0.66, -0.94], "C67": [3.14, -0.66, -3.58]}}, "change of HSE06's formation energy in a cell of twice the area, eV": 0.01, "higher_forms_without_the_electronic_search": {"r²SCAN": [{"eV_higher": 0.05, "net_spin_moment_mu_B": 0, "new_bonds_angstrom": {"C98–C136": 1.52, "C104–C136": 1.52, "C120–C136": 1.54}, "broken_bonds_angstrom": {"Si135–C136": 3.59, "C136–Si139": 3.52, "C136–Si151": 3.64}}, {"eV_higher": 0.13, "net_spin_moment_mu_B": 0, "new_bonds_angstrom": {"C98–C120": 1.54, "C104–C120": 1.52, "C120–C136": 1.52}, "broken_bonds_angstrom": {"Si95–C120": 3.51, "C120–Si121": 3.56, "C120–Si126": 3.48}}]}}, {"charge": "+1", "formation_energy_eV": {"HSE06": 5.41, "HISS": 5.64, "r²SCAN": 5.77}, "in_HSE06": {"net_spin_moment_mu_B": 1, "atoms": [{"atom": "C104", "bonds_angstrom": {"C98": 1.564, "Si117": 1.908, "Si86": 1.924, "Si103": 1.944}, "bond_angles_degrees": [100.2, 102.1, 105.8, 105.9, 120.4, 120.8], "iao_charge": -0.76, "iao_charge_in_the_clean_stack": -1.07}, {"atom": "C120", "bonds_angstrom": {"C98": 1.575, "Si126": 1.906, "Si95": 1.926, "Si121": 1.935}, "bond_angles_degrees": [101.3, 103.3, 105.2, 105.4, 119.7, 120.2], "iao_charge": -0.75, "iao_charge_in_the_clean_stack": -1.05}, {"atom": "C98", "bonds_angstrom": {"C136": 1.56, "C104": 1.564, "C120": 1.575}, "bond_angles_degrees": [118.5, 119.4, 119.5], "iao_charge": -0.04, "iao_charge_in_the_clean_stack": -1.06}, {"atom": "C136", "bonds_angstrom": {"C98": 1.56, "Si139": 1.891, "Si151": 1.946, "Si135": 1.947}, "bond_angles_degrees": [102.0, 102.2, 106.4, 106.8, 118.0, 120.4], "iao_charge": -0.78, "iao_charge_in_the_clean_stack": -1.08}, {"atom": "Si77", "bonds_angstrom": {"C67": 1.855, "C72": 1.864, "C79": 1.875}, "bond_angles_degrees": [108.0, 112.1, 112.2], "iao_charge": 0.87, "iao_charge_in_the_clean_stack": 1.07}, {"atom": "Si97", "bonds_angstrom": {"C107": 1.847, "C75": 1.856, "C116": 1.88}, "bond_angles_degrees": [110.0, 111.0, 112.1], "iao_charge": 0.88, "iao_charge_in_the_clean_stack": 1.05}, {"atom": "Si109", "bonds_angstrom": {"C101": 1.86, "C130": 1.864, "C111": 1.875}, "bond_angles_degrees": [107.5, 111.4, 112.3], "iao_charge": 0.86, "iao_charge_in_the_clean_stack": 1.06}], "distances_across_the_defect_angstrom": {"C98–C136": 1.56, "C104–C98": 1.56, "C120–C98": 1.58, "C120–C136": 2.69, "C104–C136": 2.7, "C104–C120": 2.71}, "new_bonds_angstrom": {"C98–C104": 1.56, "C98–C120": 1.58, "C98–C136": 1.56}, "broken_bonds_angstrom": {"Si77–C98": 3.57, "Si97–C98": 3.58, "C98–Si109": 3.55}, "largest_move_of_a_host_atom_angstrom": {"within 5 Å": 2.39, "beyond": 0.11}, "hirshfeld_spins": {"C98": 0.47}, "hyperfine_couplings_MHz": [{"atom": "C98", "isotope": "C-13", "isotropic": 116.1, "principal_values": [53.4, 53.6, 241.3]}, {"atom": "Si151", "isotope": "Si-29", "isotropic": -113.4, "principal_values": [-125.1, -107.9, -107.2]}, {"atom": "Si117", "isotope": "Si-29", "isotropic": -79.3, "principal_values": [-87.6, -75.8, -74.3]}, {"atom": "Si126", "isotope": "Si-29", "isotropic": -70.1, "principal_values": [-78.9, -66.3, -65.0]}], "localised_orbitals": [{"eV": 0.93, "spin": "up", "filling": 1.0, "share_on_the_near_atoms": 0.78, "largest_shares": {"C98": 0.35, "C104": 0.07, "C120": 0.06, "C136": 0.06}}, {"eV": 2.31, "spin": "down", "filling": 0.0, "share_on_the_near_atoms": 0.55, "largest_shares": {"Si97": 0.25, "Si109": 0.1, "Si77": 0.08, "C116": 0.04}}, {"eV": 2.32, "spin": "up", "filling": 0.0, "share_on_the_near_atoms": 0.55, "largest_shares": {"Si97": 0.24, "Si109": 0.11, "Si77": 0.1, "C116": 0.04}}, {"eV": 2.83, "spin": "down", "filling": 0.0, "share_on_the_near_atoms": 0.62, "largest_shares": {"Si77": 0.15, "C98": 0.15, "Si109": 0.1, "Si97": 0.03}}], "included_correction_for_periodic_images_eV": 0.08, "near_atoms_angstrom": {"C98": [-0.41, 0.17, 0.21], "C136": [-0.11, -0.49, 1.59], "C104": [-1.4, -0.52, -0.77], "C120": [-0.06, 1.69, 0.02], "Si139": [1.46, 0.03, 2.51], "Si135": [-0.04, -2.43, 1.76], "Si95": [0.01, 2.44, -1.75], "Si86": [-1.48, 0.01, -2.62], "Si121": [1.5, 2.45, 0.88], "Si103": [-1.49, -2.46, -0.9], "Si117": [-3.06, 0.03, -0.01], "Si126": [-1.55, 2.53, 0.87], "C116": [0.03, -3.11, -0.01], "Si151": [-1.61, 0.1, 2.67], "Si109": [3.13, -0.04, -0.1], "Si77": [1.63, -0.04, -2.71], "Si97": [1.57, -2.58, -0.95], "C130": [3.03, -0.63, 1.66], "C111": [3.04, 1.84, -0.07], "C72": [0.06, -0.65, -3.51], "C79": [1.56, 1.83, -2.65], "C107": [3.08, -3.17, -0.06], "C75": [1.56, -3.17, -2.71], "C101": [4.66, -0.66, -0.95], "C67": [3.14, -0.66, -3.58]}}, "change of HSE06's formation energy in a cell of twice the area, eV": 0.0, "higher_forms_without_the_electronic_search": {"r²SCAN": [{"eV_higher": 0.09, "net_spin_moment_mu_B": 1, "new_bonds_angstrom": {"C98–C136": 1.58, "C104–C136": 1.58, "C120–C136": 1.58}, "broken_bonds_angstrom": {"Si135–C136": 3.55, "C136–Si139": 3.46, "C136–Si151": 3.6}}, {"eV_higher": 0.12, "net_spin_moment_mu_B": 1, "new_bonds_angstrom": {"C98–C104": 1.58, "C104–C120": 1.57, "C104–C136": 1.59}, "broken_bonds_angstrom": {"Si86–C104": 3.52, "Si103–C104": 3.56, "C104–Si117": 3.47}}, {"eV_higher": 0.17, "net_spin_moment_mu_B": 1, "new_bonds_angstrom": {"C98–C120": 1.59, "C104–C120": 1.57, "C120–C136": 1.58}, "broken_bonds_angstrom": {"Si95–C120": 3.42, "C120–Si121": 3.47, "C120–Si126": 3.39}}]}}, {"charge": "0", "formation_energy_eV": {"HSE06": 7.38, "HISS": 7.92, "r²SCAN": 7.36}, "in_HSE06": {"net_spin_moment_mu_B": 2, "atoms": [{"atom": "C104", "bonds_angstrom": {"C98": 1.561, "Si117": 1.905, "Si86": 1.92, "Si103": 1.948}, "bond_angles_degrees": [100.7, 102.3, 106.1, 106.3, 119.4, 120.6], "iao_charge": -0.75, "iao_charge_in_the_clean_stack": -1.07}, {"atom": "C120", "bonds_angstrom": {"C98": 1.579, "Si126": 1.908, "Si95": 1.934, "Si121": 1.942}, "bond_angles_degrees": [100.9, 102.5, 105.3, 105.4, 120.1, 120.7], "iao_charge": -0.75, "iao_charge_in_the_clean_stack": -1.05}, {"atom": "C98", "bonds_angstrom": {"C136": 1.559, "C104": 1.561, "C120": 1.579}, "bond_angles_degrees": [118.6, 119.0, 119.7], "iao_charge": -0.04, "iao_charge_in_the_clean_stack": -1.06}, {"atom": "C136", "bonds_angstrom": {"C98": 1.559, "Si139": 1.888, "Si151": 1.939, "Si135": 1.95}, "bond_angles_degrees": [102.4, 102.5, 106.6, 107.6, 116.9, 120.1], "iao_charge": -0.78, "iao_charge_in_the_clean_stack": -1.08}, {"atom": "Si97", "bonds_angstrom": {"C107": 1.868, "C75": 1.876, "C116": 1.894}, "bond_angles_degrees": [109.2, 110.0, 112.5], "iao_charge": 0.69, "iao_charge_in_the_clean_stack": 1.05}, {"atom": "Si77", "bonds_angstrom": {"C67": 1.882, "C79": 1.89, "C72": 1.934}, "bond_angles_degrees": [103.8, 105.8, 111.6], "iao_charge": 0.79, "iao_charge_in_the_clean_stack": 1.07}, {"atom": "Si109", "bonds_angstrom": {"C101": 1.886, "C111": 1.886, "C130": 1.927}, "bond_angles_degrees": [103.6, 105.2, 112.1], "iao_charge": 0.78, "iao_charge_in_the_clean_stack": 1.06}], "distances_across_the_defect_angstrom": {"C98–C136": 1.56, "C104–C98": 1.56, "C120–C98": 1.58, "C104–C136": 2.69, "C120–C136": 2.7, "C104–C120": 2.71}, "new_bonds_angstrom": {"C98–C104": 1.56, "C98–C120": 1.58, "C98–C136": 1.56}, "broken_bonds_angstrom": {"Si77–C98": 3.49, "Si97–C98": 3.57, "C98–Si109": 3.48}, "largest_move_of_a_host_atom_angstrom": {"within 5 Å": 2.39, "beyond": 0.18}, "hirshfeld_spins": {"C98": 0.47, "Si97": 0.34, "Si109": 0.11, "Si77": 0.11}, "hyperfine_couplings_MHz": [{"atom": "Si97", "isotope": "Si-29", "isotropic": -207.4, "principal_values": [-259.7, -181.3, -181.1]}, {"atom": "C98", "isotope": "C-13", "isotropic": 59.4, "principal_values": [27.7, 28.1, 122.4]}, {"atom": "Si151", "isotope": "Si-29", "isotropic": -59.4, "principal_values": [-65.6, -56.5, -56.2]}, {"atom": "Si109", "isotope": "Si-29", "isotropic": -34.5, "principal_values": [-45.3, -30.0, -28.3]}], "localised_orbitals": [{"eV": 1.26, "spin": "up", "filling": 1.0, "share_on_the_near_atoms": 0.78, "largest_shares": {"C98": 0.35, "C104": 0.07, "C120": 0.07, "C136": 0.06}}, {"eV": 1.62, "spin": "up", "filling": 1.0, "share_on_the_near_atoms": 0.58, "largest_shares": {"Si97": 0.28, "Si109": 0.11, "Si77": 0.1, "C116": 0.05}}, {"eV": 2.93, "spin": "down", "filling": 0.0, "share_on_the_near_atoms": 0.51, "largest_shares": {"Si97": 0.25, "Si109": 0.08, "Si77": 0.08}}, {"eV": 3.22, "spin": "down", "filling": 0.0, "share_on_the_near_atoms": 0.73, "largest_shares": {"C98": 0.32, "Si151": 0.05}}], "included_correction_for_periodic_images_eV": 0.0, "near_atoms_angstrom": {"C98": [-0.41, 0.16, 0.21], "C136": [-0.12, -0.51, 1.59], "C120": [-0.05, 1.68, 0.02], "C104": [-1.41, -0.53, -0.76], "Si139": [1.46, 0.02, 2.48], "Si86": [-1.45, 0.0, -2.61], "Si121": [1.51, 2.45, 0.87], "Si95": [0.02, 2.44, -1.76], "Si135": [-0.06, -2.45, 1.75], "Si103": [-1.49, -2.48, -0.89], "Si109": [3.04, 0.0, -0.24], "Si117": [-3.07, 0.01, -0.01], "Si126": [-1.55, 2.51, 0.86], "Si77": [1.7, -0.01, -2.56], "Si151": [-1.62, 0.09, 2.67], "C116": [0.0, -3.16, 0.0], "Si97": [1.54, -2.6, -0.94], "C130": [3.0, -0.63, 1.58], "C72": [0.11, -0.64, -3.45], "C111": [3.06, 1.88, -0.06], "C79": [1.57, 1.87, -2.67], "C107": [3.08, -3.2, -0.07], "C75": [1.56, -3.21, -2.71], "C101": [4.66, -0.66, -0.95], "C67": [3.15, -0.66, -3.58]}}, "change of HSE06's formation energy in a cell of twice the area, eV": 0.02, "higher_forms_without_the_electronic_search": {"HSE06": [{"eV_higher": 1.07, "net_spin_moment_mu_B": 4}], "r²SCAN": [{"eV_higher": 0.13, "net_spin_moment_mu_B": 2, "new_bonds_angstrom": {"C98–C136": 1.58, "C104–C136": 1.58, "C120–C136": 1.58}, "broken_bonds_angstrom": {"Si135–C136": 3.47, "C136–Si139": 3.3, "C136–Si151": 3.68}}, {"eV_higher": 0.22, "net_spin_moment_mu_B": 2, "new_bonds_angstrom": {"C98–C120": 1.58, "C104–C120": 1.58, "C120–C136": 1.58}, "broken_bonds_angstrom": {"Si95–C120": 3.33, "C120–Si121": 3.47, "C120–Si126": 3.29}}, {"eV_higher": 0.3, "net_spin_moment_mu_B": 2}, {"eV_higher": 0.46, "net_spin_moment_mu_B": 0, "new_bonds_angstrom": {"C98–C104": 1.57, "C98–C120": 1.57, "C98–C136": 1.56}, "broken_bonds_angstrom": {"Si77–C98": 3.5, "Si97–C98": 3.6, "C98–Si109": 3.56}}, {"eV_higher": 0.58, "net_spin_moment_mu_B": 4}, {"eV_higher": 1.38, "net_spin_moment_mu_B": 0}]}}, {"charge": "−1", "formation_energy_eV": {"HSE06": 9.46, "HISS": 9.97, "r²SCAN": 8.51}, "in_HSE06": {"net_spin_moment_mu_B": 3, "atoms": [{"atom": "C104", "bonds_angstrom": {"Si86": 1.829, "Si117": 1.831, "Si103": 1.838}, "bond_angles_degrees": [114.0, 114.1, 114.3], "iao_charge": -0.92, "iao_charge_in_the_clean_stack": -1.07}, {"atom": "C120", "bonds_angstrom": {"Si126": 1.832, "Si121": 1.834, "Si95": 1.835}, "bond_angles_degrees": [113.0, 113.5, 114.5], "iao_charge": -0.93, "iao_charge_in_the_clean_stack": -1.05}, {"atom": "C98", "bonds_angstrom": {"Si77": 1.828, "Si109": 1.83, "Si97": 1.839}, "bond_angles_degrees": [113.9, 114.4, 114.5], "iao_charge": -0.92, "iao_charge_in_the_clean_stack": -1.06}, {"atom": "C136", "bonds_angstrom": {"Si139": 1.83, "Si151": 1.833, "Si135": 1.837}, "bond_angles_degrees": [113.6, 116.7, 117.8], "iao_charge": -0.92, "iao_charge_in_the_clean_stack": -1.08}], "distances_across_the_defect_angstrom": {"C120–C98": 3.34, "C104–C98": 3.34, "C104–C120": 3.35, "C120–C136": 3.4, "C104–C136": 3.44, "C98–C136": 3.51}, "largest_move_of_a_host_atom_angstrom": {"within 5 Å": 0.26, "beyond": 0.07}, "hirshfeld_spins": {"C136": 0.51, "C104": 0.49, "C98": 0.48, "C120": 0.46}, "hyperfine_couplings_MHz": [{"atom": "C120", "isotope": "C-13", "isotropic": 48.5, "principal_values": [32.0, 32.0, 81.6]}, {"atom": "C104", "isotope": "C-13", "isotropic": 43.6, "principal_values": [25.7, 25.9, 79.2]}, {"atom": "C98", "isotope": "C-13", "isotropic": 42.6, "principal_values": [24.9, 25.0, 77.9]}, {"atom": "C136", "isotope": "C-13", "isotropic": 35.9, "principal_values": [17.4, 17.5, 73.0]}], "localised_orbitals": [{"eV": 0.22, "spin": "up", "filling": 1.0, "share_on_the_near_atoms": 0.52, "largest_shares": {"C136": 0.25, "C98": 0.07, "C150": 0.06, "C104": 0.05}}, {"eV": 0.47, "spin": "up", "filling": 1.0, "share_on_the_near_atoms": 0.61, "largest_shares": {"C120": 0.19, "C104": 0.18, "C98": 0.1, "C128": 0.03}}, {"eV": 0.57, "spin": "up", "filling": 1.0, "share_on_the_near_atoms": 0.61, "largest_shares": {"C98": 0.17, "C120": 0.17, "C104": 0.14, "C102": 0.04}}, {"eV": 0.87, "spin": "down", "filling": 1.0, "share_on_the_near_atoms": 0.72, "largest_shares": {"C120": 0.16, "C98": 0.14, "C104": 0.14, "C136": 0.13}}, {"eV": 2.62, "spin": "down", "filling": 0.0, "share_on_the_near_atoms": 0.79, "largest_shares": {"C136": 0.36, "C98": 0.18}}, {"eV": 2.73, "spin": "down", "filling": 0.0, "share_on_the_near_atoms": 0.74, "largest_shares": {"C120": 0.34, "C104": 0.11, "C136": 0.09}}, {"eV": 2.86, "spin": "down", "filling": 0.0, "share_on_the_near_atoms": 0.76, "largest_shares": {"C104": 0.29, "C98": 0.22, "C120": 0.05}}], "included_correction_for_periodic_images_eV": 0.09, "near_atoms_angstrom": {"C120": [0.03, 2.03, -0.01], "C104": [-1.65, -0.69, -1.0], "C98": [1.69, -0.69, -1.0], "C136": [-0.04, -0.68, 2.05], "Si117": [-3.04, 0.0, -0.02], "Si126": [-1.51, 2.5, 0.86], "Si139": [1.55, 0.01, 2.62], "Si95": [0.02, 2.5, -1.78], "Si97": [1.53, -2.52, -0.9], "Si103": [-1.51, -2.52, -0.92], "Si86": [-1.51, -0.01, -2.69], "Si121": [1.56, 2.5, 0.9], "Si109": [3.08, -0.01, -0.03], "Si77": [1.55, -0.01, -2.69], "Si135": [-0.03, -2.5, 1.84], "C116": [0.0, -3.15, 0.03], "Si151": [-1.58, 0.06, 2.73]}}, "change of HSE06's formation energy in a cell of twice the area, eV": 0.0, "higher_forms_without_the_electronic_search": {"HSE06": [{"eV_higher": 0.17, "net_spin_moment_mu_B": 1}], "r²SCAN": [{"eV_higher": 0.14, "net_spin_moment_mu_B": 1}, {"eV_higher": 1.11, "net_spin_moment_mu_B": 1, "new_bonds_angstrom": {"Si77–Si109": 2.51, "C98–C104": 1.57, "C98–C120": 1.59, "C98–C136": 1.57}, "broken_bonds_angstrom": {"Si77–C98": 3.34, "Si97–C98": 3.51, "C98–Si109": 3.51}}, {"eV_higher": 1.66, "net_spin_moment_mu_B": 3, "new_bonds_angstrom": {"C98–C104": 1.58, "C98–C120": 1.58, "C98–C136": 1.57}, "broken_bonds_angstrom": {"Si77–C98": 3.44, "Si97–C98": 3.44, "C98–Si109": 3.44}}, {"eV_higher": 1.81, "net_spin_moment_mu_B": 3, "new_bonds_angstrom": {"C98–C136": 1.58, "C104–C136": 1.58, "C120–C136": 1.58}, "broken_bonds_angstrom": {"Si135–C136": 3.49, "C136–Si139": 3.31, "C136–Si151": 3.62}}]}}, {"charge": "−2", "formation_energy_eV": {"HSE06": 11.74, "HISS": 12.71, "r²SCAN": 10.39}, "in_HSE06": {"net_spin_moment_mu_B": 2, "atoms": [{"atom": "C104", "bonds_angstrom": {"Si86": 1.821, "Si117": 1.833, "Si103": 1.837}, "bond_angles_degrees": [114.1, 114.8, 115.5], "iao_charge": -0.89, "iao_charge_in_the_clean_stack": -1.07}, {"atom": "C120", "bonds_angstrom": {"Si95": 1.829, "Si126": 1.835, "Si121": 1.835}, "bond_angles_degrees": [113.7, 114.5, 115.4], "iao_charge": -0.88, "iao_charge_in_the_clean_stack": -1.05}, {"atom": "C98", "bonds_angstrom": {"Si77": 1.792, "Si109": 1.809, "Si97": 1.816}, "bond_angles_degrees": [113.0, 113.6, 114.5], "iao_charge": -1.07, "iao_charge_in_the_clean_stack": -1.06}, {"atom": "C136", "bonds_angstrom": {"Si151": 1.765, "Si139": 1.78, "Si135": 1.784}, "bond_angles_degrees": [113.0, 116.9, 118.6], "iao_charge": -1.21, "iao_charge_in_the_clean_stack": -1.08}], "distances_across_the_defect_angstrom": {"C104–C98": 3.32, "C120–C98": 3.33, "C104–C120": 3.39, "C120–C136": 3.45, "C104–C136": 3.49, "C98–C136": 3.54}, "largest_move_of_a_host_atom_angstrom": {"within 5 Å": 0.3, "beyond": 0.11}, "hirshfeld_spins": {"C120": 0.51, "C104": 0.5, "C98": 0.24}, "hyperfine_couplings_MHz": [{"atom": "C120", "isotope": "C-13", "isotropic": 69.4, "principal_values": [41.2, 41.7, 125.2]}, {"atom": "C104", "isotope": "C-13", "isotropic": 61.5, "principal_values": [33.4, 33.9, 117.0]}, {"atom": "C98", "isotope": "C-13", "isotropic": 45.6, "principal_values": [31.8, 32.4, 72.7]}, {"atom": "Si117", "isotope": "Si-29", "isotropic": 14.5, "principal_values": [13.9, 14.3, 15.2]}], "localised_orbitals": [{"eV": 1.08, "spin": "down", "filling": 1.0, "share_on_the_near_atoms": 0.71, "largest_shares": {"C136": 0.24, "C98": 0.14, "C104": 0.08, "C120": 0.08}}, {"eV": 1.35, "spin": "up", "filling": 1.0, "share_on_the_near_atoms": 0.71, "largest_shares": {"C98": 0.41, "C104": 0.07}}, {"eV": 1.7, "spin": "up", "filling": 1.0, "share_on_the_near_atoms": 0.79, "largest_shares": {"C136": 0.53}}, {"eV": 2.07, "spin": "down", "filling": 1.0, "share_on_the_near_atoms": 0.79, "largest_shares": {"C136": 0.33, "C98": 0.22}}, {"eV": 3.09, "spin": "down", "filling": 0.0, "share_on_the_near_atoms": 0.75, "largest_shares": {"C98": 0.2, "C120": 0.2, "C104": 0.16}}, {"eV": 3.28, "spin": "down", "filling": 0.0, "share_on_the_near_atoms": 0.73, "largest_shares": {"C104": 0.3, "C120": 0.25}}], "included_correction_for_periodic_images_eV": 0.36, "near_atoms_angstrom": {"C98": [1.66, -0.68, -1.01], "C120": [0.04, 2.06, -0.01], "C104": [-1.66, -0.7, -1.01], "C136": [-0.06, -0.68, 2.09], "Si117": [-3.03, -0.01, 0.0], "Si139": [1.51, -0.02, 2.64], "Si126": [-1.51, 2.49, 0.88], "Si97": [1.52, -2.49, -0.9], "Si109": [3.05, -0.02, -0.05], "Si95": [0.03, 2.5, -1.79], "Si103": [-1.5, -2.53, -0.91], "Si135": [-0.03, -2.45, 1.87], "Si86": [-1.5, -0.01, -2.69], "Si121": [1.56, 2.5, 0.9], "Si77": [1.56, -0.02, -2.67], "Si151": [-1.54, 0.02, 2.74], "C116": [0.0, -3.15, 0.04]}}, "change of HSE06's formation energy in a cell of twice the area, eV": 0.04, "higher_forms_without_the_electronic_search": {"r²SCAN": [{"eV_higher": 0.6, "net_spin_moment_mu_B": 0}]}}, {"charge": "−3", "formation_energy_eV": {"HSE06": 14.6, "HISS": 15.98, "r²SCAN": 12.89}, "in_HSE06": {"net_spin_moment_mu_B": 1, "atoms": [{"atom": "C104", "bonds_angstrom": {"Si86": 1.824, "Si117": 1.832, "Si103": 1.839}, "bond_angles_degrees": [115.2, 115.5, 115.5], "iao_charge": -0.85, "iao_charge_in_the_clean_stack": -1.07}, {"atom": "C120", "bonds_angstrom": {"Si95": 1.781, "Si126": 1.784, "Si121": 1.792}, "bond_angles_degrees": [112.6, 113.5, 113.6], "iao_charge": -1.17, "iao_charge_in_the_clean_stack": -1.05}, {"atom": "C98", "bonds_angstrom": {"Si77": 1.769, "Si97": 1.782, "Si109": 1.785}, "bond_angles_degrees": [113.4, 114.4, 116.1], "iao_charge": -1.18, "iao_charge_in_the_clean_stack": -1.06}, {"atom": "C136", "bonds_angstrom": {"Si151": 1.76, "Si135": 1.776, "Si139": 1.777}, "bond_angles_degrees": [113.8, 118.2, 118.6], "iao_charge": -1.21, "iao_charge_in_the_clean_stack": -1.08}], "distances_across_the_defect_angstrom": {"C120–C98": 3.36, "C104–C120": 3.37, "C104–C98": 3.37, "C120–C136": 3.45, "C104–C136": 3.52, "C98–C136": 3.59}, "largest_move_of_a_host_atom_angstrom": {"within 5 Å": 0.33, "beyond": 0.12}, "hirshfeld_spins": {"C104": 0.55}, "hyperfine_couplings_MHz": [{"atom": "C104", "isotope": "C-13", "isotropic": 122.1, "principal_values": [61.7, 61.7, 242.9]}, {"atom": "Si86", "isotope": "Si-29", "isotropic": 33.2, "principal_values": [32.2, 32.6, 35.0]}, {"atom": "Si117", "isotope": "Si-29", "isotropic": 32.8, "principal_values": [31.7, 32.1, 34.6]}, {"atom": "Si103", "isotope": "Si-29", "isotropic": 32.2, "principal_values": [30.5, 31.8, 34.2]}], "localised_orbitals": [{"eV": 2.32, "spin": "up", "filling": 1.0, "share_on_the_near_atoms": 0.78, "largest_shares": {"C136": 0.34, "C98": 0.23}}, {"eV": 2.4, "spin": "down", "filling": 1.0, "share_on_the_near_atoms": 0.79, "largest_shares": {"C136": 0.39, "C98": 0.15}}, {"eV": 2.53, "spin": "up", "filling": 1.0, "share_on_the_near_atoms": 0.73, "largest_shares": {"C120": 0.35, "C98": 0.18}}, {"eV": 2.66, "spin": "down", "filling": 1.0, "share_on_the_near_atoms": 0.73, "largest_shares": {"C120": 0.33, "C98": 0.23}}, {"eV": 3.68, "spin": "down", "filling": 0.0, "share_on_the_near_atoms": 0.75, "largest_shares": {"C104": 0.48}}], "included_correction_for_periodic_images_eV": 0.81, "near_atoms_angstrom": {"C120": [0.02, 2.01, -0.01], "C104": [-1.68, -0.71, -1.01], "C98": [1.69, -0.72, -1.02], "C136": [-0.06, -0.7, 2.11], "Si126": [-1.47, 2.49, 0.85], "Si117": [-3.02, 0.0, 0.0], "Si139": [1.51, -0.02, 2.62], "Si95": [0.03, 2.49, -1.73], "Si121": [1.51, 2.48, 0.87], "Si109": [3.04, -0.04, -0.07], "Si97": [1.53, -2.49, -0.9], "Si86": [-1.49, -0.01, -2.68], "Si77": [1.56, -0.03, -2.64], "Si103": [-1.49, -2.54, -0.9], "Si135": [-0.03, -2.46, 1.87], "Si151": [-1.53, 0.03, 2.74], "C116": [0.01, -3.16, 0.04]}}, "change of HSE06's formation energy in a cell of twice the area, eV": 0.0}, {"charge": "−4", "formation_energy_eV": {"HSE06": 17.9, "HISS": 19.77, "r²SCAN": 15.83}, "in_HSE06": {"net_spin_moment_mu_B": 0, "atoms": [{"atom": "C104", "bonds_angstrom": {"Si86": 1.761, "Si117": 1.774, "Si103": 1.776}, "bond_angles_degrees": [114.7, 114.7, 115.5], "iao_charge": -1.2, "iao_charge_in_the_clean_stack": -1.07}, {"atom": "C120", "bonds_angstrom": {"Si95": 1.777, "Si121": 1.777, "Si126": 1.78}, "bond_angles_degrees": [112.9, 113.6, 114.4], "iao_charge": -1.18, "iao_charge_in_the_clean_stack": -1.05}, {"atom": "C98", "bonds_angstrom": {"Si77": 1.761, "Si109": 1.77, "Si97": 1.776}, "bond_angles_degrees": [114.3, 115.2, 116.1], "iao_charge": -1.2, "iao_charge_in_the_clean_stack": -1.06}, {"atom": "C136", "bonds_angstrom": {"Si151": 1.756, "Si139": 1.769, "Si135": 1.775}, "bond_angles_degrees": [114.8, 118.2, 119.7], "iao_charge": -1.21, "iao_charge_in_the_clean_stack": -1.08}], "distances_across_the_defect_angstrom": {"C120–C98": 3.38, "C104–C98": 3.38, "C104–C120": 3.39, "C120–C136": 3.48, "C104–C136": 3.55, "C98–C136": 3.62}, "largest_move_of_a_host_atom_angstrom": {"within 5 Å": 0.36, "beyond": 0.12}, "localised_orbitals": [{"eV": 1.74, "spin": "both", "filling": 1.0, "share_on_the_near_atoms": 0.68, "largest_shares": {"C136": 0.14, "C98": 0.13, "C104": 0.12, "C120": 0.12}}, {"eV": 2.75, "spin": "both", "filling": 1.0, "share_on_the_near_atoms": 0.79, "largest_shares": {"C136": 0.42, "C98": 0.11}}, {"eV": 3.02, "spin": "both", "filling": 1.0, "share_on_the_near_atoms": 0.74, "largest_shares": {"C120": 0.3, "C104": 0.15, "C98": 0.12}}, {"eV": 3.13, "spin": "both", "filling": 1.0, "share_on_the_near_atoms": 0.74, "largest_shares": {"C104": 0.24, "C98": 0.22, "C120": 0.11}}], "included_correction_for_periodic_images_eV": 1.43, "near_atoms_angstrom": {"C120": [0.04, 2.03, 0.0], "C104": [-1.67, -0.72, -1.01], "C98": [1.72, -0.72, -1.02], "C136": [-0.04, -0.71, 2.14], "Si117": [-2.99, -0.04, -0.05], "Si126": [-1.46, 2.48, 0.84], "Si95": [0.03, 2.48, -1.72], "Si139": [1.51, -0.02, 2.63], "Si86": [-1.51, -0.04, -2.63], "Si121": [1.51, 2.49, 0.87], "Si103": [-1.51, -2.48, -0.91], "Si109": [3.04, -0.04, -0.07], "Si97": [1.52, -2.49, -0.9], "Si77": [1.55, -0.04, -2.63], "Si135": [-0.02, -2.46, 1.85], "Si151": [-1.53, 0.02, 2.72], "C116": [0.0, -3.17, 0.04]}}, "change of HSE06's formation energy in a cell of twice the area, eV": -0.03}], "to_add_to_HSE06's_formation_energies_eV": {"with Si from 4H-SiC that is in equilibrium with the element C": -0.55}, "charges_tried_and_not_held": {"r²SCAN": {"+4": "a hole lay in the stack's own filled states, wholly or in part"}}, "agreement_of_the_functionals": {"formation_energies_of_one_sign": "7 of 7"}, "run_times": ["r²SCAN relaxation in our DFT code (265 atoms): 40 s on 16 vCPUs (AMD EPYC).", "search of the defect's forms with the learned potential PET-MAD, 2 runs (264 atoms): 601 to 733 s each on 16 vCPUs (AMD EPYC).", "r²SCAN single point with a search for lower states in our DFT code (265 atoms): 95 s on 16 vCPUs (AMD EPYC).", "r²SCAN rough single points on the proposed forms in our DFT code, 5 runs (264 atoms): 32 to 201 s each on 16 vCPUs (AMD EPYC 9755, Intel Xeon 6975P-C, Intel Xeon Platinum 8259CL).", "r²SCAN relaxation in our DFT code, 33 runs (264 atoms): 10 to 23 s each on one H100.", "relaxations with a learned potential, and not DFT, 14 runs (264 atoms): 5 to 17 s each on one shared H100.", "r²SCAN single point with a search for lower states in our DFT code, 7 runs (264 atoms): 10 to 20 s each on one H100.", "HSE06 relaxation in our DFT code (265 atoms): 244 s on 16 vCPUs (AMD EPYC).", "HSE06 single point with a search for lower states in our DFT code (265 atoms): 29 s on one H200.", "HSE06 relaxation in our DFT code, 17 runs (264 to 530 atoms): 13 to 60 s each on one H100.", "HSE06 single point with a search for lower states in our DFT code, 19 runs (264 atoms): 29 to 126 s each on one H100.", "HISS single point with a search for lower states in our DFT code, 8 runs (264 to 265 atoms): 43 to 107 s each on one H100.", "TASK single point with a search for lower states in our DFT code, 7 runs (264 atoms): 11 to 24 s each on one H100.", "TASK single point with a search for lower states in our DFT code (265 atoms): 78 s on 16 vCPUs (AMD EPYC)."]}